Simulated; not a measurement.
{"material": "amorphous SiO₂/largely crystalline HfO₂ with an oxide layer of 75% Dy and 25% Sc", "family": "dipole layers between amorphous silica and largely crystalline hafnia", "design": {"dopant": "Sc", "codopant": "Dy", "share": 75}, "added_cations_1e14_per_cm2": {"Dy": 5.44, "Sc": 1.81}, "method": "Learned potentials made this structure. NEP89 quenched the two films, and PET-MAD relaxed them, and then, with every mass set to 25 u, melted the middle of the stack at 5000 K, held it at 3200 K for 4.5 ps, cooled it to 1400 K in 9 ps and then to 100 K, and relaxed it. r²SCAN in our DFT code at 500 eV (PAW, Γ point, dipole correction) then relaxed it for up to 12 steps, towards 0.12 eV/Å. Atoms tagged 0 stayed where the potentials put them, and those tagged 2 moved as one body. The undoped stacks' and crystalline oxides' values were calculated beforehand in our DFT code, with the same PAW files. A threshold shift is the vacuum step of a blank, which is the same stack with a layer of HfO₂, less this stack's. The learned potential is poor for open 4f shells, so it melted Y in place of Dy, and only the DFT relaxation tells the two apart. There Dy is trivalent, with its 4f electrons held in the core, so their levels are left out of the gap.", "check_against_measurements": "This method missed its check: for six elements, differences between mean shifts were 0.32 V off, where 0.25 was allowed and predicting no change gives 0.44. That supports a large change's direction, and not its size. The other quantities are unchecked. Measured with Dy alone, in other stacks: about −0.25 V from a 1 nm cap, of which an unknown share reached the interface (Van Elshocht et al., Journal of Vacuum Science and Technology B 27, 209, 2009). Measured with Sc alone, in other stacks: −0.05 V for a whole film of its oxide, with fixed charge taken out (Adachi et al., ECS Transactions 11(4), 157, 2007).", "limits": "There is no silicon channel, gate metal or fixed charge, and the layer was put at the interface by hand. The potentials have no explicit long-range electrostatics. PET-MAD's energies favour large dipoles more than r²SCAN's do, so it probably exaggerates differences between layers. The slab's free faces can set its gap. The melt's height is fixed by an assumed volume for each oxide, which the added thickness mostly repeats.", "note": "This is one small glass. Its step scatters from glass to glass by 0.6 to 1.2 V, depending on the layer, so only the mean of many is a prediction. A state's shares are as our DFT code divides it among the atoms, and another division would give other shares.", "caution": "Some of these results are doubtful; see the notes after them.", "zero_of_the_shifts": "The blank only adds HfO₂ to HfO₂, which should shift nothing, yet its vacuum step lies 0.26 ± 0.05 V from that of the stack with no layer, for an unknown cause. So the zero of these shifts is unsure by about that much, and those from the blank were mostly more negative than the measured ones.", "threshold_shift_of_all_cells_V": {"mean": -0.432, "standard_error": 0.078, "cells": 127, "mean_from_the_stack_with_no_layer": -0.169}, "r2SCAN": {"vacuum_step_hafnia_less_silica_eV": 0.104, "slab_gap_eV": 4.047, "highest_filled_state_shares": {"Si": 0.0, "O": 0.95, "Hf": 0.03, "Dy": 0.02, "Sc": 0.0}, "lowest_empty_state_shares": {"Si": 0.22, "O": 0.69, "Hf": 0.0, "Dy": 0.08, "Sc": 0.01}, "threshold_shift_V": -1.97, "largest_force_left_eV_per_angstrom": 0.093, "dopants": {"Dy": {"effective_coordination_number": 5.11, "oxygen_bond_angstrom": 2.256, "share_of_its_oxygens_on_Si": 0.62, "share_of_its_oxygens_on_Hf": 0.38}, "Sc": {"effective_coordination_number": 4.69, "oxygen_bond_angstrom": 2.063, "share_of_its_oxygens_on_Si": 0.38, "share_of_its_oxygens_on_Hf": 0.62}}, "Si_O_Si_bridges": 41, "oxygens_on_one_Si": 14, "O_O_bonds": 0}, "structure_from_the_learned_potentials": {"cell_angstrom": [10.5, 10.5, 29.0], "elements": "Si O O O O Si O Si O O O O O O O O Si O O O O Si Si O Si Si Si Si O O O O O O O O O Si O O O Si Si O O O Si O Si Si Si Si O O Si O O O O O O O Si Si O O Si Si O Si O O O O O O O Hf O O O O O O Hf Hf Hf Hf Hf Hf Hf O O Hf Hf Hf Hf Hf Hf Hf Hf Hf Hf O O O O O Hf O O O Hf O O Hf O O O O O O O O O O O O O Hf O O Hf O O O O O Hf O O O O O Dy Dy O Dy O O O O O Dy Sc Sc O O O O O Dy O Dy", "tags": "00000110011001011111111110001000100000011011111001110100100101001111111022111212111212111222212111111221221221112122111222122212221122221112211211111111111111111111", "positions_angstrom": [[9.438, 1.567, 7.305], [3.667, 6.087, 7.465], [10.252, 8.343, 5.685], [7.912, 2.169, 7.458], [0.241, 3.894, 8.587], [9.74, 9.375, 11.832], [5.834, 0.805, 16.593], [0.986, 3.529, 7.213], [6.335, 0.138, 7.22], [6.372, 2.796, 11.316], [6.099, 0.081, 11.231], [3.45, 8.221, 8.988], [4.907, 9.695, 5.328], [3.344, 4.033, 11.3], [9.073, 8.654, 8.184], [2.281, 2.222, 12.99], [0.521, 5.634, 12.563], [5.41, 3.3, 16.376], [9.722, 6.473, 13.124], [3.512, 4.239, 14.218], [4.004, 1.515, 10.98], [6.381, 6.868, 10.633], [5.639, 1.968, 15.467], [0.085, 9.161, 13.139], [9.872, 4.806, 9.617], [6.342, 1.71, 7.575], [2.511, 9.424, 8.398], [1.383, 8.343, 5.888], [10.173, 0.39, 11.172], [2.467, 2.821, 7.336], [5.47, 8.047, 7.268], [5.261, 2.635, 6.759], [8.432, 3.772, 12.555], [9.355, 0.16, 6.525], [1.267, 4.969, 6.539], [10.402, 2.577, 6.45], [9.43, 6.233, 8.925], [3.481, 10.419, 5.74], [10.253, 1.352, 8.699], [1.756, 10.274, 9.533], [5.276, 6.49, 9.51], [2.72, 5.62, 6.218], [2.98, 2.724, 14.453], [8.48, 3.984, 9.96], [5.856, 1.732, 9.107], [5.825, 7.912, 11.747], [2.856, 2.54, 11.449], [7.583, 8.795, 5.94], [6.082, 9.27, 6.405], [5.6, 1.508, 10.676], [6.529, 9.382, 12.261], [9.101, 7.71, 9.45], [2.229, 6.995, 5.455], [1.417, 2.146, 10.657], [9.071, 9.065, 6.596], [2.196, 9.582, 5.17], [8.736, 1.195, 16.615], [1.453, 8.596, 7.494], [3.56, 4.339, 5.552], [7.585, 7.622, 9.948], [3.37, 10.364, 7.38], [8.148, 9.32, 12.076], [4.518, 7.212, 8.277], [3.714, 2.834, 6.239], [7.038, 2.032, 14.63], [0.155, 4.987, 11.042], [8.575, 2.044, 15.226], [7.488, 3.962, 11.266], [1.948, 6.355, 12.609], [0.656, 0.871, 9.942], [4.309, 1.76, 14.552], [3.457, 1.497, 5.309], [0.219, 9.843, 21.804], [3.723, 2.069, 22.012], [5.865, 5.582, 14.095], [1.129, 8.486, 16.031], [3.573, 0.93, 18.15], [7.222, 0.597, 23.393], [5.541, 5.915, 19.929], [7.217, 9.842, 21.806], [3.976, 6.042, 17.978], [7.268, 8.635, 18.075], [1.904, 3.468, 20.183], [5.469, 7.004, 23.824], [7.228, 4.727, 19.616], [3.721, 0.595, 23.391], [9.102, 2.214, 18.415], [7.268, 9.821, 19.748], [2.112, 7.163, 17.622], [1.97, 8.434, 22.288], [8.97, 3.187, 22.308], [8.968, 4.561, 23.777], [1.971, 1.747, 23.828], [8.914, 7.056, 17.739], [5.47, 8.434, 22.288], [0.222, 9.888, 19.733], [1.993, 2.1, 18.613], [5.283, 2.198, 18.304], [5.498, 7.371, 18.393], [3.744, 4.858, 19.702], [3.644, 9.964, 19.621], [7.219, 5.853, 23.403], [3.719, 5.854, 23.402], [5.469, 8.648, 20.123], [8.969, 7.002, 23.823], [5.468, 9.808, 23.755], [10.213, 8.727, 18.124], [1.968, 4.561, 23.777], [5.471, 3.185, 22.309], [3.652, 8.554, 18.181], [7.1, 5.963, 17.913], [1.951, 0.729, 20.061], [0.219, 5.853, 23.401], [8.861, 8.935, 15.667], [3.718, 4.593, 21.823], [0.221, 0.597, 23.391], [8.806, 0.67, 19.579], [5.691, 0.602, 19.497], [2.026, 5.998, 19.566], [0.219, 4.595, 21.822], [5.47, 4.562, 23.777], [7.22, 4.595, 21.822], [1.886, 8.737, 20.108], [0.22, 2.072, 22.013], [8.973, 9.806, 23.756], [1.969, 7.003, 23.822], [0.293, 3.456, 18.082], [3.72, 7.317, 22.006], [0.219, 7.316, 22.005], [8.97, 8.432, 22.288], [0.291, 6.082, 17.808], [9.077, 3.456, 20.132], [1.972, 3.186, 22.308], [8.971, 1.746, 23.83], [7.22, 7.316, 22.005], [7.222, 2.071, 22.014], [8.984, 5.942, 19.543], [5.432, 3.382, 20.091], [0.282, 4.918, 19.642], [5.473, 1.746, 23.83], [1.971, 9.808, 23.757], [5.505, 7.508, 16.328], [8.975, 8.728, 20.28], [3.715, 9.842, 21.803], [8.012, 5.247, 14.249], [10.377, 2.514, 12.646], [10.052, 8.324, 10.596], [4.603, 5.38, 15.912], [3.586, 3.435, 18.268], [1.917, 2.689, 15.661], [6.707, 5.43, 11.346], [8.963, 3.601, 15.521], [0.523, 4.345, 13.604], [6.625, 9.29, 15.83], [10.335, 9.986, 16.563], [10.269, 7.87, 14.631], [9.224, 6.316, 15.817], [0.406, 0.817, 18.065], [7.276, 3.064, 18.315], [2.321, 5.957, 16.067], [6.123, 9.558, 13.771], [4.002, 5.569, 12.618], [9.6, 1.369, 14.186], [0.599, 4.536, 15.988]]}, "structure_after_r2SCAN": {"cell_angstrom": [10.5, 10.5, 29.0], "elements": "Si O O O O Si O Si O O O O O O O O Si O O O O Si Si O Si Si Si Si O O O O O O O O O Si O O O Si Si O O O Si O Si Si Si Si O O Si O O O O O O O Si Si O O Si Si O Si O O O O O O O Hf O O O O O O Hf Hf Hf Hf Hf Hf Hf O O Hf Hf Hf Hf Hf Hf Hf Hf Hf Hf O O O O O Hf O O O Hf O O Hf O O O O O O O O O O O O O Hf O O Hf O O O O O Hf O O O O O Dy Dy O Dy O O O O O Dy Sc Sc O O O O O Dy O Dy", "tags": "00000110011001011111111110001000100000011011111001110100100101001111111022111212111212111222212111111221221221112122111222122212221122221112211211111111111111111111", "positions_angstrom": [[9.438, 1.567, 7.305], [3.667, 6.087, 7.465], [10.252, 8.343, 5.685], [7.912, 2.169, 7.458], [0.241, 3.894, 8.587], [9.71, 9.402, 11.811], [5.662, 0.927, 16.49], [0.986, 3.529, 7.213], [6.335, 0.138, 7.22], [6.317, 2.859, 11.27], [6.092, 0.13, 11.144], [3.45, 8.221, 8.988], [4.907, 9.695, 5.328], [3.286, 4.081, 11.233], [9.073, 8.654, 8.184], [2.161, 2.325, 12.932], [0.403, 5.692, 12.53], [5.243, 3.427, 16.25], [9.59, 6.535, 13.03], [3.356, 4.35, 14.154], [3.97, 1.56, 11.004], [6.373, 6.907, 10.621], [5.481, 2.084, 15.365], [0.04, 9.215, 13.128], [9.844, 4.796, 9.601], [6.342, 1.71, 7.575], [2.511, 9.424, 8.398], [1.383, 8.343, 5.888], [10.151, 0.403, 11.145], [2.467, 2.821, 7.336], [5.47, 8.047, 7.268], [5.261, 2.635, 6.759], [8.376, 3.815, 12.529], [9.355, 0.16, 6.525], [1.267, 4.969, 6.539], [10.402, 2.577, 6.45], [9.43, 6.233, 8.925], [3.481, 10.419, 5.74], [10.253, 1.352, 8.699], [1.754, 10.271, 9.529], [5.27, 6.491, 9.506], [2.72, 5.62, 6.218], [2.828, 2.837, 14.404], [8.447, 3.974, 9.92], [5.805, 1.761, 9.082], [5.806, 7.982, 11.689], [2.802, 2.592, 11.413], [7.583, 8.795, 5.94], [6.082, 9.27, 6.405], [5.555, 1.559, 10.654], [6.499, 9.449, 12.2], [9.094, 7.71, 9.45], [2.229, 6.995, 5.455], [1.4, 2.167, 10.598], [9.071, 9.065, 6.596], [2.196, 9.582, 5.17], [8.521, 1.265, 16.501], [1.453, 8.596, 7.494], [3.56, 4.339, 5.552], [7.568, 7.638, 9.902], [3.37, 10.364, 7.38], [8.115, 9.357, 12.024], [4.518, 7.212, 8.277], [3.714, 2.834, 6.239], [6.871, 2.144, 14.51], [0.094, 4.949, 11.039], [8.403, 2.133, 15.121], [7.457, 3.996, 11.231], [1.821, 6.426, 12.53], [0.652, 0.871, 9.938], [4.151, 1.868, 14.459], [3.457, 1.497, 5.309], [0.018, 9.996, 21.681], [3.523, 2.222, 21.889], [5.714, 5.682, 13.998], [0.962, 8.594, 15.99], [3.394, 1.07, 18.051], [7.021, 0.75, 23.27], [5.358, 6.066, 19.82], [7.017, 9.996, 21.683], [3.799, 6.187, 17.873], [7.085, 8.771, 17.967], [1.71, 3.614, 20.058], [5.269, 7.157, 23.701], [7.036, 4.866, 19.499], [3.521, 0.749, 23.269], [8.907, 2.36, 18.289], [7.082, 9.971, 19.639], [1.939, 7.3, 17.53], [1.769, 8.588, 22.166], [8.77, 3.341, 22.185], [8.768, 4.715, 23.655], [1.771, 1.9, 23.705], [8.728, 7.186, 17.651], [5.27, 8.587, 22.165], [0.017, 10.036, 19.611], [1.806, 2.236, 18.496], [5.098, 2.342, 18.198], [5.311, 7.518, 18.29], [3.56, 4.998, 19.588], [3.448, 10.104, 19.505], [7.019, 6.007, 23.28], [3.519, 6.007, 23.28], [5.272, 8.806, 19.998], [8.769, 7.156, 23.701], [5.268, 9.961, 23.632], [9.96, 8.893, 18.009], [1.767, 4.715, 23.654], [5.271, 3.339, 22.186], [3.472, 8.699, 18.064], [6.912, 6.096, 17.792], [1.75, 0.874, 19.938], [0.019, 6.006, 23.279], [8.71, 9.003, 15.551], [3.518, 4.747, 21.7], [0.02, 0.75, 23.269], [8.613, 0.822, 19.45], [5.523, 0.759, 19.374], [1.849, 6.136, 19.46], [0.018, 4.748, 21.699], [5.269, 4.715, 23.654], [7.02, 4.749, 21.699], [1.681, 8.878, 19.96], [0.02, 2.225, 21.89], [8.772, 9.96, 23.634], [1.768, 7.156, 23.699], [0.103, 3.599, 17.968], [3.52, 7.47, 21.884], [0.019, 7.47, 21.882], [8.77, 8.586, 22.166], [0.109, 6.243, 17.725], [8.889, 3.597, 19.999], [1.772, 3.339, 22.186], [8.771, 1.899, 23.707], [7.019, 7.47, 21.883], [7.022, 2.225, 21.891], [8.79, 6.083, 19.435], [5.242, 3.534, 19.966], [0.098, 5.06, 19.54], [5.272, 1.899, 23.708], [1.771, 9.962, 23.634], [5.329, 7.649, 16.216], [8.777, 8.874, 20.158], [3.515, 9.995, 21.681], [7.864, 5.328, 14.183], [10.318, 2.604, 12.594], [10.037, 8.329, 10.595], [4.439, 5.518, 15.83], [3.402, 3.581, 18.141], [1.756, 2.799, 15.596], [6.738, 5.485, 11.329], [8.792, 3.679, 15.453], [0.403, 4.433, 13.595], [6.491, 9.415, 15.76], [10.15, 10.116, 16.447], [10.151, 7.914, 14.595], [9.086, 6.387, 15.721], [0.22, 0.96, 17.93], [7.088, 3.204, 18.193], [2.14, 6.076, 15.976], [6.058, 9.677, 13.686], [3.862, 5.648, 12.55], [9.443, 1.465, 14.088], [0.417, 4.662, 15.942]]}, "notes_on_the_results": {"known_limit": "Where our DFT code holds a lanthanide's 4f shell in the core, it uses pslibrary's PAW files with an added f projector. That projector was set by agreement with VASP, so a repeat in VASP isn't wholly independent. "}, "run_times": ["melt and quench of 2 cells with the learned potential PET-MAD, 64 runs (164 atoms): 2,870 to 5,125 s each on 4 vCPUs (AMD EPYC).", "r²SCAN relaxation in our DFT code, 128 runs (164 atoms): 122 to 1,159 s each on 16 vCPUs (AMD EPYC, Intel Xeon).", "HSE06 single point in our DFT code, 4 runs (164 atoms): 461 to 818 s each on 16 vCPUs (AMD EPYC, Intel Xeon)."]}